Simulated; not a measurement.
{"formula": "Cs3InO3", "space_group": "P2_1/c", "property": "spin–orbit splittings at the band edges", "method": {"name": "r²SCAN with spin–orbit coupling", "program": "our DFT code", "known_error": "In our tests on 11 semiconductors with no atom heavier than tellurium, r²SCAN's split-off energies were typically 5% under the measured ones (in Carrier and Wei, arXiv:cond-mat/0403409), while its gaps are usually too narrow, and its spin splittings have had only one test against measurement (Sakano et al., arXiv:1205.3005)."}, "notes": ["The bands, and so the gap, were made self-consistent with spin–orbit coupling, with no atom moved.", "The crystal has an inversion, which with time reversal keeps every level twofold, so no band's spins are split.", "Coordinates of k are in the reciprocal axes of the conventional cell.", "The remaining notes are on the crystal's structure and ground state.", "The gap in r²SCAN+rVV10 is typically 20 to 30% too narrow, by our tests."], "structure": {"cell": {"a": 8.149, "b": 7.226, "c": 11.713, "beta": 95.13}, "sites": [["Cs", "4e", 0.045, 0.1184, 0.1558], ["Cs", "4e", 0.3524, 0.1709, 0.9294], ["Cs", "4e", 0.3751, 0.6789, 0.8063], ["In", "4e", 0.1565, 0.5833, 0.0676], ["O", "4e", 0.0991, 0.0528, 0.4077], ["O", "4e", 0.2497, 0.6596, 0.5412], ["O", "4e", 0.2901, 0.0617, 0.6928]], "relaxed_in": "r²SCAN+rVV10", "starting_structure": "a calculated one from the Materials Project"}, "values": {"r²SCAN_gap_without_the_coupling_eV": 2.89, "r²SCAN_gap_with_the_coupling_eV": 2.89, "valence_top_at": "near k = (0.08, 0, −0.38)", "conduction_bottom_at": "Γ", "valence_spin_splitting_meV": 0, "valence_spin_splitting_coefficient_α_eV_Å": 0, "conduction_spin_splitting_meV": 0, "conduction_spin_splitting_coefficient_α_eV_Å": 0}, "ground_state": {"method": "r²SCAN+rVV10", "program": "our DFT code", "energy_above_hull_meV_per_atom": 0, "magnetic_order": "none"}, "notes_on_the_results": {"notes": ["Without the coupling, neither edge is a threefold level that lies clear of the other bands, so no split-off energy is given.", "The remaining notes are on the crystal's structure and ground state.", "An estimate puts this formula's other structure higher. It rests on a stored DFT result in ABINIT's r²SCAN, shifted by a fit to the scale of our DFT code's r²SCAN+rVV10. Only the shift depends on a structure that a learned potential relaxed."]}, "run_times": {"this_property": ["Our DFT code, r²SCAN single point (28 atoms, 18 k-points): 20 s on 4 vCPUs (AMD EPYC).", "Our DFT code, r²SCAN single point (28 atoms, 60 k-points): 17 s on 16 vCPUs (AMD EPYC).", "Our DFT code, r²SCAN single point with band energies, 3 runs (28 atoms, 18 k-points): from 12 s (bands at 12 k-points) to 20 s (bands at 44 k-points) on 16 vCPUs (AMD EPYC), summing to 45 s.", "Our DFT code, r²SCAN+SOC single point with band energies (28 atoms, 18 k-points, with a search for the band edges over many further k-points): 43 s on 16 vCPUs (AMD EPYC).", "Together these used 29 vCPU-minutes."]}}